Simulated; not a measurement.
{"formula": "K2LiSbO4", "space_group": "I-4", "property": "refractive index and optical absorption", "method": {"name": "r²SCAN by independent particles, moved to HSE06's gap, without excitons, local fields, phonons or spin–orbit coupling", "program": "dft", "known_error": "In our tests on 54 crystals with direct gaps over 1.2 eV, it missed the refractive index measured below the gap by 3% on average, while Abbe numbers were about a quarter too high, and absorption near the edge was often only half the measured."}, "notes": ["The remaining notes are on the crystal's structure and ground state.", "The gap in r²SCAN is typically 20 to 30% too narrow, by our tests."], "structure": {"cell": {"a": 5.862, "c": 7.554}, "sites": [["K", "2a", 0, 0, 0], ["K", "2c", 0, 0.5, 0.25], ["Li", "2b", 0, 0, 0.5], ["Sb", "2d", 0, 0.5, 0.75], ["O", "8g", 0.1419, 0.2695, 0.6149]], "relaxed_in": "r²SCAN", "starting_structure": "a calculated one from the Alexandria database"}, "values": {"refractive_index_at_long_wavelengths": 1.68, "electronic_permittivity": 2.83, "refractive_index_at_589_nm": 1.71, "refractive_index_at_589_nm_by_polarisation": {"across c": 1.72, "along c": 1.7}, "birefringence_at_long_wavelengths": 0.017, "birefringence_at_589_nm": 0.017, "abbe_number": 33, "onset_of_direct_absorption_at_1_per_μm_eV": 4.68, "onset_above_band_gap_eV": 0.02, "onset_of_direct_absorption_at_10_per_μm_eV": 5.11, "direct_absorption_at_589_nm_per_μm": 0, "efficiency_of_an_ideal_solar_cell_0.5_μm_thick_by_direct_absorption_percent": 0.0}, "ground_state": {"method": "r²SCAN", "program": "dft", "energy_above_hull_meV_per_atom": 41, "magnetic_order": "none"}, "notes_on_the_results": {"notes": ["Every transition is moved up by 1.05 eV, which makes the least direct gap 4.66 eV, as in HSE06. That is also its band gap.", "The transition across r²SCAN's least direct gap, at Γ, is allowed: its Kane energy 2|p|²/m is 1.69 eV, as a mean over polarisations (0.00 across c and 5.1 along c). Another strong transition lies only 0.04 eV higher, and isn't counted.", "The polarisations' onsets lie close together: their spread, from where one reaches 1 per μm to where all do, is 0.05 eV.", "Up to 12 eV, the mean ε₂, smoothed by 0.1 eV, has peaks of 2.9 at 6.1 eV, 4.4 at 9.0 eV and 3.0 at 11.5 eV.", "The onsets share the error of HSE06's gap. In our tests on crystals other than halides to which it gave 4 to 6 eV, HSE06 missed 14 measured band gaps by 0.4 eV on average, nearly always too narrow, and 28 edges of absorption by as much, either way."]}, "run_times": {"this_property": ["HSE06 single point with band energies (8 atoms, 4×4×4 k-mesh, bands at 3 k-points): 14 s on 16 vCPUs (Intel Xeon).", "r²SCAN single point with independent-particle optics (8 atoms, 5×5×5 k-mesh, 58 bands, k·p interpolation between the k-points): 14 s on 4 vCPUs (Intel Xeon).", "r²SCAN single point with independent-particle optics (8 atoms, 5×5×5 k-mesh, 1 k-point for the optics, 16 empty bands): 6 s on 4 vCPUs (Intel Xeon).", "Together these used 5.1 vCPU-minutes."]}}